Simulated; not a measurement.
{"formula": "Zr2TiNi3PdAs4", "space_group": "Pm", "property": "band gap", "method": {"name": "HSE06, without phonons or spin–orbit coupling", "program": "dft", "known_error": "In our tests HSE06 closed several narrow gaps, of up to 0.3 eV, and an optical one of 0.75 eV. A zero can also be false where the real crystal has a lower symmetry."}, "values": {"band_gap_eV": 0.0}, "structure": {"cell": {"a": 6.412, "b": 3.812, "c": 7.276, "beta": 90.23}, "sites": [["Zr", "1a", 0, 0, 0], ["Zr", "1b", 0.4598, 0.5, 0.4907], ["Ti", "1a", 0.5117, 0, 0.862], ["Ni", "1a", 0.1184, 0, 0.6282], ["Ni", "1a", 0.6022, 0, 0.2372], ["Ni", "1b", 0.8296, 0.5, 0.7391], ["Pd", "1b", 0.3345, 0.5, 0.1163], ["As", "1a", 0.2029, 0, 0.3186], ["As", "1a", 0.751, 0, 0.5577], ["As", "1b", 0.217, 0.5, 0.7918], ["As", "1b", 0.721, 0.5, 0.0662]], "relaxed_in": "r²SCAN", "starting_structure": "a calculated one from the Open Quantum Materials Database"}, "ground_state": {"method": "r²SCAN", "program": "dft", "energy_above_hull_meV_per_atom": 55, "band_gap_eV": 0.0, "magnetic_order": "none"}, "notes_on_the_results": {"notes": ["The valence and conduction bands overlap, by at least 0.44 eV."]}, "run_times": {"this_property": ["HSE06 single point with band energies (11 atoms, 105 k-points, bands at 16 k-points): 1.9 min on 16 vCPUs (Intel Xeon)."]}}